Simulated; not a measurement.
{"formula": "TlCu(SeO4)(OH)", "space_group": "P2_1/m", "property": "lattice thermal conductivity", "of": {"temperature_K": 600}, "method": {"name": "the phonons' Boltzmann equation with three-phonon, four-phonon and isotope scattering but none by spins, and wave-like tunnelling between branches, on forces from r²SCAN+rVV10", "program": "The DFT code, phono3py 4.13 and FourPhonon 1.3, with our own scripts for the force constants", "known_error": "In our tests near 300 K, some in PBEsol, crystals that were too anharmonic for this method or had imaginary modes came out at 0.3 to 4 times the measured value."}, "notes": ["The forces are those of the antiferromagnetic state that was calculated, at 0 K. Heat that the spins carry is left out, and so is their scattering of phonons. That scattering would lower the lattice's part, above all where the spins are disordered. In our test at 300 K, MnF₂, MnO and MnTe, and NiO and Fe₂O₃ with a U, came out at 0.7 to 1.4 times their measured conductivities, but Cr₂O₃ at 3.4 times.", "An element's sites are numbered in the order in which the structure lists them.", "Wavevectors q are in the reciprocal axes of the conventional cell.", "The vibrations are calculated without spin–orbit coupling, which can shift them with such heavy atoms.", "The remaining notes are on the crystal's structure and ground state.", "Without a U, the gap in r²SCAN+rVV10 of a compound with moments on an open d shell can be several times too narrow.", "r²SCAN+rVV10 can choose the wrong magnetic order, or give one to a crystal that really has none."], "caution": "Some of these results are doubtful; see the notes after them.", "structure": {"cell": {"a": 4.52, "b": 5.901, "c": 8.959, "beta": 94.15}, "sites": [["Tl", "2e", 0.1106, 0.25, 0.3896], ["Cu", "2a", 0, 0, 0], ["H", "2e", 0.4079, 0.25, 0.1014], ["Se", "2e", 0.4857, 0.25, 0.7683], ["O", "2e", 0.1927, 0.25, 0.1013], ["O", "2e", 0.6719, 0.25, 0.6186], ["O", "2e", 0.7272, 0.25, 0.9244], ["O", "4f", 0.2887, 0.0183, 0.7816]], "relaxed_in": "r²SCAN+rVV10", "starting_structure": "a measured one from the Crystallography Open Database"}, "values": {"conductivity_W_per_m_K": null}, "ground_state": {"method": "r²SCAN+rVV10", "program": "dft", "energy_above_hull_meV_per_atom": 0, "magnetic_order": "antiferromagnetic"}, "notes_on_the_results": {"notes": ["The conductivity isn't settled, since the calculation gives its phonons a mean width of 28.1% of their frequencies, counting none as over 100%, which is too wide for the method, whose limit is 8%. That width may be the method's error, since the crystal has stiff bonds, with phonons up to 3652 cm⁻¹, and where such bonds swing, as in a molecular ion, this method can overstate four-phonon scattering. Without four-phonon scattering, whose calculated rates are unsure once they are so high, the mean width would be 7.9%. The fitted force constants give no imaginary phonon.", "The solution itself came to 0.89 W/(m K), as a mean over directions. That and the figures below may be far off, and count as no values. In our tests, crystals that were too anharmonic mostly came out at 0.4 to 0.9 times their measured conductivities, but CuI at 4 times. The force constants were fitted to the forces in 40 randomly displaced supercells, with Born charges found by perturbation theory with PBEsol+U, on the crystal as relaxed in that, with a U of 7 eV on Cu.", "By direction, the solution came to 1.08 W/(m K) along a, 1.06 along b and 0.54 along c.", "The heat capacity is 2.74 MJ/(m³ K). In displacements as large as classical thermal motion's, the cubic forces are 26% of the harmonic ones. The strongest bonds set that figure, which says little of a loosely held atom. Over all the modes, most of which carry little heat, the phonons' widths are on average 28.1% of their frequencies, and would be 7.9% without four-phonon scattering. Four-phonon collisions make 39% of the scattering of those that carry the heat.", "Half of the heat is carried by phonons below 162 cm⁻¹, and nine tenths below 437, in a spectrum that reaches 3652 and whose widest gap runs from 946 to 3640. Half is carried by free paths of over 0.62 nm, in modes that hold 3.9% of the heat capacity. Half is carried by phonons that are faster than 1.5 km/s, and half by those that live longer than 0.42 ps. These medians follow whichever modes still carry the heat, so more scattering can raise them. Those figures are of the mean over directions. In the worst one, half of the heat is carried by modes that hold 0.24% of the heat capacity, and the carriers' velocities have a median component that way of 0.90 km/s, and their lifetimes a median of 1.6 ps. In the best, those are 1.5%, 1.2 km/s and 0.47 ps.", "By frequency, in steps of 50 cm⁻¹ from zero, the shares of the heat are 33, 7, 6, 20, 3, 5, 4, 10, 4 and 5%, with 3% above 500. By branch, counted from the lowest at each wavevector, the first 6 carry 9, 14, 6, 2, 2 and 2%, and the other 48 together 65%.", "These are the 8 modes with the largest shares of the heat on this mesh of 385 wavevectors, each with its number of equivalent wavevectors, its frequency, speed and lifetime, and their joint share: branch 2 at q = (1/11, 0, 0), ×2, 13 cm⁻¹, 1.8 km/s, 8.1 ps, 1.8%; branch 2 at q = (1/11, 1/7, 0), ×4, 20 cm⁻¹, 1.8 km/s, 3.5 ps, 1.6%; branch 3 at q = (1/11, 0, 0), ×2, 22 cm⁻¹, 3.1 km/s, 2.3 ps, 1.6%; branch 2 at q = (0, 1/7, 0), ×2, 15 cm⁻¹, 1.7 km/s, 5.0 ps, 1.4%; branch 2 at q = (1/11, 0, −1/5), ×2, 15 cm⁻¹, 1.4 km/s, 9.0 ps, 1.4%; branch 2 at q = (0, 0, 1/5), ×2, 13 cm⁻¹, 1.8 km/s, 4.6 ps, 1.2%; branch 3 at q = (0, 0, 1/5), ×2, 22 cm⁻¹, 2.6 km/s, 1.8 ps, 1.0%; branch 1 at q = (1/11, 1/7, −1/5), ×4, 19 cm⁻¹, 1.5 km/s, 3.2 ps, 1.0%. The modes nearest Γ also stand for the longer waves that the mesh misses, so their shares, and those of the lowest frequencies, depend on the mesh. The four-phonon rates are sampled at random, so the lifetime and share of a mode that is scattered mostly that way can be far off.", "It would be 23% higher without four-phonon scattering, the same with one isotope of each element, and the same by relaxation times, which treat every collision as resisting the flow. Tunnelling between modes gives 77% of it, or 0.69 W/(m K), which is left out of the shares of the heat above. In grains of 100 nm, whose walls scatter every phonon, it is 0.89 W/(m K), or 100% as much. That includes 0.69 W/(m K) of tunnelling, which was calculated again with the walls' scattering added to the modes' widths. Of the heat in those grains, tunnelling aside, half is carried below 162 cm⁻¹ and nine tenths below 438, and the lowest three branches carry 27%. With tunnelling, the conductivity within such a grain is 1.08 W/(m K) along a, 1.06 along b and 0.54 along c. Tunnelling isn't calculated again for the mean values without four-phonon scattering and with one isotope of each element, but is held at 0.69 W/(m K).", "By the fitted force constants, the lowest optical mode at Γ is 32 cm⁻¹, moving the atoms mostly along a, with 99% of its kinetic energy on Tl; and the lowest mode of the waves that double the cell, at q = (0, 0, 1/2), is 5 cm⁻¹, moving the atoms mostly along b, with 29% of its kinetic energy on O (11% on O4), 28% on Se, 22% on Cu and 21% on Tl. Under 40 cm⁻¹ the fit can be off by tens of cm⁻¹, and can hide a weak instability. A mode can be low because its atoms are heavy, so these shares needn't show which atom is held most loosely.", "At 600 K its phonons are strongly damped. Heat then also shifts their frequencies, which is left out, and can change the value by a third or more. The widths and the four-phonon share may be too high, and the conductivity too low, since the crystal has stiff bonds, with phonons up to 3652 cm⁻¹, and where such bonds swing, as in a molecular ion, this method can overstate four-phonon scattering. Hydrogen's zero-point motion is large, and its effect on the force constants is left out. In our test, r²SCAN gave LiH 1.5 times its measured conductivity, and NaH 3 times a pressed pellet's.", "In its harmonic spectrum, by frozen waves, a mode at Γ or on the zone's boundary is too soft, beside the calculation's noise, to be sure of its frequency or that it's real."]}, "run_times": {"this_property": ["Drawing of randomly displaced supercells: 3 s on 4 vCPUs (AMD EPYC).", "r²SCAN+rVV10 single point, 44 runs (spin-polarised): from 38 s (144 atoms, 3 k-points) to 3.5 min (180 atoms, 9 k-points) on 16 vCPUs, summing to 54 min.", "PBEsol+U single point, 2 runs (36 atoms, 24 k-points, spin-polarised): 29 s each on 4 vCPUs (AMD EPYC).", "PBEsol+U search for the lowest filling of the orbitals (36 atoms, 8 k-points, spin-polarised, light settings): 33 s on 4 vCPUs (AMD EPYC).", "PBEsol+U relaxation, 2 runs (36 atoms, spin-polarised): 22 s (72 k-points, 2 steps) and 41 s (24 k-points, 12 steps) on 16 vCPUs (AMD EPYC).", "PBEsol+U single point with band energies, 2 runs (36 atoms, 72 k-points, spin-polarised): 36 s (bands at 50 k-points) and 57 s (bands at 73 k-points) on 16 vCPUs (AMD EPYC).", "PBEsol+U DFPT permittivity and Born charges with their ground state (36 atoms, 32 k-points, further k-points of its own for the field's response, spin-polarised): 74 s on 16 vCPUs (AMD EPYC).", "phono3py and FourPhonon, phonon Boltzmann transport with three-phonon scattering and randomly sampled four-phonon processes, after a fit of force constants to given forces (18 atoms, 385 three-phonon q-points): 10 min on 16 vCPUs (AMD EPYC).", "Together these used 18 vCPU-hours."]}}